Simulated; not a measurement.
{"formula": "HfS", "space_group": "I4_1md", "property": "Bader charges", "method": {"name": "r²SCAN, with Bader's analysis of the density", "program": "our DFT code", "known_error": "In our tests on over 100 crystals, our DFT code's and VASP's mean charges of an element differed by 0.01 e in the median, and by about 0.3 e at most, in perchlorates, where our DFT code's match a calculation with all the electrons."}, "notes": ["A Bader charge is not an oxidation state: in a salt it's usually smaller, and in an alloy it also counts how the atoms share the space.", "Our own script averages the atoms' charges, and gives any maximum of the density on a bond between two like atoms of a non-metal or metalloid to those atoms.", "The values leave out spin–orbit coupling.", "The remaining notes are on the crystal's structure and ground state.", "With spin–orbit coupling a gap in r²SCAN is usually too narrow, so it needn't be nearer the real one than the gap without."], "caution": "The crystal's structure or ground state is in some doubt; see the notes after the results.", "values": {"mean_charges_e": {"Hf": 1.45, "S": -1.45}, "mean_basin_volumes_Å3": {"Hf": 14.8, "S": 19.4}}, "structure": {"cell": {"a": 3.398, "c": 11.848}, "sites": [["Hf", "4a", 0, 0, 0], ["S", "4a", 0, 0, 0.4166]], "relaxed_in": "r²SCAN", "starting_structure": "a calculated one from the Alexandria database"}, "ground_state": {"method": "r²SCAN", "program": "our DFT code", "energy_above_hull_meV_per_atom": 26, "magnetic_order": "none"}, "notes_on_the_results": {"notes": ["The remaining notes are on the crystal's structure and ground state.", "The crystal lies 26 meV per atom above another structure of this formula, one from the Materials Project in space group P-6m2.", "In r²SCAN, a gap as narrow as this crystal's is often half the real one, or less."]}, "run_times": {"this_property": ["Our DFT code, r²SCAN single point with Bader charges (4 atoms, 512 k-points): 9 s on 4 vCPUs (AMD EPYC)."]}}